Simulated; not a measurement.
{"formula": "KC2O2N5", "space_group": "P-1", "property": "orbital make-up of the electronic states", "method": {"name": "r²SCAN, with Löwdin's projections of the states", "program": "our DFT code", "known_error": "In our tests on 61 crystals, our DFT code and VASP agreed within 0.05 eV on a centre and 1 point on a share nine times in ten, but another choice of orbitals often changes a share by 10 to 60% of itself, and typically moves a centre by 0.1 eV, or by 0.3 for an early metal's d and 0.7 for a metal's p."}, "notes": ["Our DFT code projects the states on free atoms' orbitals, made orthogonal by Löwdin's method, and our own script averages over energy, so counts and shares are approximate.", "A shell's centre is the mean energy of the middle 80% of its filled states, over all its element's atoms, and its marks are the means around their 10% and 90% points. Its count includes its share of the bonds, so a formally empty shell has one too.", "Energies are from the valence-band top, and states are counted down to −12 eV, or −17 for K 3p. A shell may have gaps between its marks, so its centre is a mean and needn't be a level. Weight in a distant band can pull a mark far out, and the centre too.", "The shares of the highest filled and the lowest empty state are means over any states that are degenerate with them. Those within 0.3 eV can differ, since a flatter band nearby can outweigh that state.", "The rest of the states lies in shells that aren't named, such as most elements' outer s, or in no orbital, as between the atoms. Most metals' empty p shells aren't projected on, so their neighbours' counts and shares take in part of that weight.", "The remaining notes are on the crystal's structure and ground state.", "The gap in r²SCAN is typically 20 to 30% too narrow, by our tests."], "caution": "Some of these results are doubtful; see the notes after them.", "values": {"filled_shells": {"K 3p": {"electrons_per_atom": 6.0, "centre_eV": -11.89, "lower_mark_eV": -12.1, "upper_mark_eV": -11.6}, "C 2p": {"electrons_per_atom": 2.3, "centre_eV": -5.98, "lower_mark_eV": -10.9, "upper_mark_eV": -1.2}, "O 2p": {"electrons_per_atom": 4.3, "centre_eV": -3.83, "lower_mark_eV": -8.4, "upper_mark_eV": -0.4}, "N 2p": {"electrons_per_atom": 2.9, "centre_eV": -4.76, "lower_mark_eV": -10.1, "upper_mark_eV": -1.1}}, "shares_within_0.3_eV_of_the_valence_band_top_percent": {"O 2p": 53, "N 2p": 33, "C 2p": 12, "the rest": 2}, "shares_within_0.3_eV_of_the_conduction_band_bottom_percent": {"N 2p": 53, "O 2p": 27, "C 2p": 16, "the rest": 3}, "shares_of_the_highest_filled_state_percent": {"O 2p": 52, "N 2p": 34, "C 2p": 12, "the rest": 2}, "shares_of_the_lowest_empty_state_percent": {"N 2p": 53, "O 2p": 26, "C 2p": 17, "the rest": 4}}, "structure": {"cell": {"a": 7.216, "b": 7.275, "c": 11.569, "alpha": 89.17, "beta": 73.1, "gamma": 64.59}, "sites": [["K", "2i", 0.0435, 0.4443, 0.1857], ["K", "2i", 0.348, 0.3284, 0.4481], ["C", "2i", 0.1064, 0.9255, 0.2928], ["C", "2i", 0.2996, 0.9335, 0.9945], ["C", "2i", 0.312, 0.804, 0.2023], ["C", "2i", 0.397, 0.7967, 0.0732], ["O", "2i", 0.0353, 0.652, 0.3791], ["O", "2i", 0.3553, 0.4517, 0.8746], ["O", "2i", 0.4448, 0.2359, 0.2005], ["O", "2i", 0.5061, 0.4008, 0.6687], ["N", "2i", 0.0056, 0.8708, 0.684], ["N", "2i", 0.0076, 0.1579, 0.6288], ["N", "2i", 0.0956, 0.1906, 0.9276], ["N", "2i", 0.12, 0.1104, 0.029], ["N", "2i", 0.1844, 0.8328, 0.5929], ["N", "2i", 0.1893, 1.0039, 0.5578], ["N", "2i", 0.2523, 0.0726, 0.8306], ["N", "2i", 0.3838, 0.909, 0.8706], ["N", "2i", 0.4073, 0.3553, 0.9697], ["N", "2i", 0.4684, 0.6554, 0.2351]], "relaxed_in": "r²SCAN", "starting_structure": "a measured one from the Crystallography Open Database"}, "ground_state": {"method": "r²SCAN", "program": "our DFT code", "energy_above_hull_meV_per_atom": 669, "magnetic_order": "none"}, "notes_on_the_results": {"notes": ["What a shell has below the lowest energy that is counted, as in the 2s bands of N, O and F, is left out, so its count can be short. That limit may run through a band here, so the marks and centres of C 2p and N 2p may depend on it.", "The highest energy at which K 3p holds most of the states is −11.49 eV, and the next band begins 0.05 eV above that."]}, "run_times": {"this_property": ["Our DFT code, r²SCAN single point with density of states (40 atoms, 48 k-points, 405-point k-mesh for the density of states): 1.7 min on 16 vCPUs (AMD EPYC)."]}}